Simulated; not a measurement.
{"formula": "Sr5IrSnN2", "space_group": "P4/mmm", "property": "magnetic ground state among collinear orders", "method": {"name": "r²SCAN+rVV10", "program": "dft", "known_error": "On metals with no moment on V to Ni or in an f shell in our tests, it told rightly whether a magnet has a net moment or is an antiferromagnet in 4 of 7, gave moments to 7 of 18 that have no magnetic order, and made weak magnets' moments several times too large. Its competing phases and elements may have used any of our builds. Put on one zero, their energies agreed within 0.13 meV per atom in nine of ten, but about one magnetic run in fifty ended in another state."}, "notes": ["The moments are spins alone, and a site's is that within a sphere whose radius is about 0.4 of its atom's shortest bond.", "The values with spin–orbit coupling rest on a further run, with no atom moved and the spins started along c. All the others leave it out.", "The magnetic orders were compared without spin–orbit coupling, which is strong on Ir, and can change which is lowest.", "r²SCAN+rVV10 can give a metal moments that are too large, or that the real one lacks, and can choose the wrong order."], "caution": "Some of these results are doubtful; see the notes after them.", "values": {"magnetic_order": "antiferromagnetic", "kind_of_order_is_decided_in_this_method": true, "net_moment_μB_per_formula_unit": 0.0, "site_moments_μB": {"Ir": [0.66, -0.66], "N": [0.27, -0.27]}, "with_spin_orbit": {"sizes_of_spin_moments_μB": {"Ir": 0.65, "N": 0.27}}, "without_it_on_the_same_k_points": {"sizes_of_spin_moments_μB": {"Ir": 0.66, "N": 0.28}}, "list_of_orders": [{"order": "the ground state's order (spins opposed in none of the Ir–Ir pairs at 5.28 Å and all at 8.92 Å)", "energy_meV_per_magnetic_atom": -26}, {"order": "parallel spins", "energy_meV_per_magnetic_atom": 0}, {"order": "spins opposed in half of the Ir–Ir pairs at 5.28 Å and all at 8.92 Å", "energy_meV_per_magnetic_atom": 34}, {"order": "spins opposed in all of the Ir–Ir pairs at 5.28 Å and all at 8.92 Å", "energy_meV_per_magnetic_atom": 34}]}, "structure": {"cell": {"a": 5.279, "c": 8.908}, "sites": [["Sr", "1a", 0, 0, 0], ["Sr", "4i", 0, 0.5, 0.2838], ["Ir", "1b", 0, 0, 0.5], ["Sn", "1c", 0.5, 0.5, 0], ["N", "2g", 0, 0, 0.2838]], "relaxed_in": "r²SCAN+rVV10", "starting_structure": "a calculated one from the Alexandria database"}, "ground_state": {"method": "r²SCAN+rVV10", "program": "dft", "energy_above_hull_meV_per_atom": 15}, "notes_on_the_results": {"notes": ["By their coarse meshes of k-points, the list's energies can be several meV off.", "Spins are parallel out to 7.47 Å, and opposed in all of the Ir–Ir pairs at 8.91 Å and in all at 10.35 Å. The spins form alternating (001) layers, 8.9 Å apart.", "This is the lowest state found from seven collinear starts. The list's distances and energies, per Ir, are from rougher runs with fewer k-points, on the structure relaxed from parallel spins. With the two compared states relaxed and with the full k-points, this state lies 28 meV per Ir below parallel spins. The list leaves out further states, from +51 up."]}}